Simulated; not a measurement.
{"fragment": "CH3CHOH", "formula": "C2H5O", "face": "Ni(111)", "about": "Part of a network of reactions for the thermal atomic layer deposition of Ni on itself. The slab was cut from the crystal at rev-vdW-DF2's lattice (a = 3.497 Å), and is 6.1 Å thick, with its lowest 50% of atoms held. It's a magnet in rev-vdW-DF2, with up to 0.7 μB on an atom, and the learned potentials that proposed its structures take no spin. In rev-vdW-DF2's tests of this slab with Cl, CO and an adatom, a finer k-mesh than the energies' moved an energy of adsorption by up to 0.01 eV (0.8%), a wider cell (where the site was the same) by 0.007 eV (0.4%), and more held layers by 0.01 eV (0.6%), where the percentages are of those energies' mean size. r²SCAN+rVV10 makes the clean slab a stronger magnet than rev-vdW-DF2 does (0.81 μB an atom against 0.65), and can stand apart on it: counted from CH₄ and H₂, it puts a C atom 0.48 eV higher, against at most 0.13 on the pure metals without spin.", "method": "Plane-wave PAW DFT. rev-vdW-DF2 made the structures and vibrations, from starts that learned potentials proposed, and r²SCAN+rVV10, optB88-vdW and RPBE are single points on those structures. optB88-vdW is close kin to rev-vdW-DF2, so their agreement shows little, and RPBE has no dispersion, so it binds large fragments too weakly. A star marks what is adsorbed. Each fragment is alone in its cell on a clean face, where a film that grows is crowded and rough. Energies are electronic, with no zero-point energy unless they say so. The slab is Ni64, with its lowest 32 atoms held, in a cell of 0.85 nm² by 22.5 Å, with a dipole correction. Its k-mesh is 2×2 shifted for structures and 3×3 shifted for energies, which are extrapolated from a Gaussian smearing of 0.2 eV. Each energy had a search for lower electronic states. rev-vdW-DF2's also tested for a magnet, and the other methods have spin only where it found one. Free molecules and solids were relaxed in rev-vdW-DF2 too, in cells and meshes of their own, and each method has one cutoff for them and the slab. Atoms count as bonded within 1.22 times the sum of their covalent radii plus 0.1 Å, and hollows of different stacking aren't told apart. Wavenumbers are with the slab held still, so by the reduced mass the stretch of a bond to one of its atoms is too low, by up to about half where that atom is much the lighter.", "search": "The learned potential PET-MAD relaxed 112 starts, which were made by docking it at random sites. It then tried 64 changes to the lowest. Another learned potential relaxed 144 more starts. DFT relaxed 5 of the proposed structures.", "known_errors": ["Against 9 binding energies of H, O and small molecules on Ru, Rh and Ir, derived from measurements, the mean absolute error was 0.33 eV (29% of the mean size) in rev-vdW-DF2, 0.49 (43%) in r²SCAN+rVV10, 0.33 (29%) in optB88-vdW and 0.29 (25%) in RPBE. In rev-vdW-DF2, all of them were too strong. RPBE's error is mostly that of NH₃ and two alkanes, which it binds too weakly or not at all. In rev-vdW-DF2, 7 differences between them of over 0.2 eV (0.61 on average) were 25% off, and 100% had the right sign. So rev-vdW-DF2 missed our pass mark (0.2 eV and 25%, with differences under 50% off and 85% right in sign). Trends between faces are barely tested. No measured case had a halogen, a precursor or a large ligand, or was on Mo or a compound.", "A random 75 early fragments were searched again, about three times as hard and from another seed. In rev-vdW-DF2 that found a state over 0.1 eV lower (3% of a mean formation energy) in 6 of them, by at most 0.8 eV. The larger ones among them had had about 50 to 65 starts on PET-MAD, where later ones have 112."], "formation_energy_eV": {"reaction": "2 CH4(g) + H2O(g) → CH3CHOH* + 2.5 H2(g)", "rev-vdW-DF2": 1.62, "r²SCAN+rVV10": 1.73, "optB88-vdW": 1.56, "RPBE": 2.77, "range": "1.21 eV, 63% of their mean size (0.17 eV without RPBE)", "signs": "agree"}, "in_rev-vdW-DF2": {"bonded": "C to 1 Ni; O to 1 Ni", "bonds_to_the_slab_Å": {"C5–Ni(s)": [1.95], "O7–Ni(s)": [2.08]}, "own_bonds_Å": {"C1–H2": 1.1, "C1–H3": 1.11, "C1–H4": 1.1, "C1–C5": 1.51, "C5–H6": 1.1, "C5–O7": 1.46, "O7–H8": 0.98}, "bader_charge_e": -0.11, "bader_charges_e": {"C1": 0.01, "H2": 0.03, "H3": 0.01, "H4": 0.01, "C5": 0.27, "H6": 0.04, "O7": -1.02, "H8": 0.55}, "work_function_eV": {"clean": 5.33, "with_it": 4.56}, "d_band_centre_of_the_bonded_atoms_when_clean_eV": -1.46, "moment_of_the_cell_μB": {"clean": 41.45, "with_it": 40.72}, "largest_move_of_a_slab_atom_Å": 0.17, "wavenumbers_cm-1": "64 94 126 201 239 275 391 475 539 756 900 989 1016 1090 1206 1317 1344 1415 1421 2898 2936 2966 3013 3500", "poses_and_their_eV_above_it_on_the_structures_mesh": [["C to 1 Ni; O to 1 Ni", 0.0], ["C to 1 Ni; O to 1 Ni", 0.03], ["C to 2 Ni; O to 1 Ni", 0.04]], "structure_Å": "C1 0.00 0.00 2.98; H2 0.36 -1.04 2.94; H3 -0.31 0.23 4.01; H4 0.85 0.65 2.70; C5 -1.17 0.17 2.04; H6 -2.02 -0.47 2.33; O7 -1.72 1.53 2.12; H8 -0.98 2.15 2.30; Ni(s) -0.82 -0.23 0.17; Ni(s) -2.06 1.90 0.10"}, "run_times": ["a search for a fragment's poses with the learned potential PET-MAD (72 atoms): 397 s on 16 vCPUs (AMD EPYC).", "relaxations with a learned potential, and not DFT (72 atoms): 17 s on one shared H100.", "rev-vdW-DF2 relaxation of a slab, 6 runs (64 to 72 atoms): 78 to 621 s each on 16 vCPUs (AMD EPYC, Intel Xeon).", "rev-vdW-DF2 single point on a slab, with a search for lower electronic states, 3 runs (64 to 72 atoms): 145 to 413 s each on 16 vCPUs (AMD EPYC, Intel Xeon).", "r²SCAN+rVV10 single point on a slab, with a search for lower electronic states, 2 runs (64 to 72 atoms): 550 to 967 s each on 16 vCPUs (Intel Xeon).", "optB88-vdW single point on a slab, with a search for lower electronic states, 2 runs (64 to 72 atoms): 158 to 220 s each on 16 vCPUs (AMD EPYC).", "RPBE single point on a slab, with a search for lower electronic states, 2 runs (64 to 72 atoms): 155 to 316 s each on 16 vCPUs (AMD EPYC, Intel Xeon).", "rev-vdW-DF2 force constants of an adsorbate by finite differences in the DFT code, 2 runs (72 atoms): 628 to 687 s each on 16 vCPUs (AMD EPYC, Intel Xeon)."]}